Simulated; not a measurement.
{"formula": "Na2RaSn", "space_group": "Pmmn", "property": "relaxed structure and formation energy", "method": {"name": "r²SCAN", "program": "dft", "known_error": "On alloys and other crystals with few anions or none in our tests, it missed measured formation enthalpies by 0.05 eV per atom and volumes by 1.5% on average."}, "notes": ["A learned potential took the relaxation's first steps, and DFT finished it. No distortion of lower symmetry was looked for, except any that an order of spins or orbitals brings, so the crystal may be unstable against one.", "The values with spin–orbit coupling rest on a further run, with no atom moved. All the others leave it out.", "The hull is built from a list of measured and predicted phases of these elements, in the same method. Most of those were relaxed by a learned potential and then loosely by DFT, which in a few left the potential's cell as it was.", "The formation energy is relative to bcc Na, bcc Ra and grey Sn.", "Nearly all the compounds of Ra from which the hull is built are copies of like elements' compounds, so a missing competing phase is likelier than usual.", "r²SCAN puts grey tin, the reference for Sn, about 0.1 eV per atom too far below white tin, the metal (against the real difference in Mehl et al., arXiv:2010.07168). So a metal's formation energy can be about 0.1 eV too high for each Sn atom, as our fit to measured intermetallics also finds, with a wide scatter. That changes its energy above the hull only where elemental Sn is a competing phase.", "Radium has no stable isotope, so this crystal is radioactive."], "caution": "Some of these results are doubtful; see the notes after them.", "structure": {"origin_choice": 2, "cell": {"a": 5.56, "b": 7.045, "c": 7.712}, "sites": [["Na", "4e", 0.25, 0.0236, 0.0997], ["Ra", "2a", 0.25, 0.25, 0.5669], ["Sn", "2b", 0.25, 0.75, 0.7568]], "relaxed_in": "r²SCAN", "before_relaxation": {"source": "a guess, made by putting other elements into another crystal's structure, with its cell estimated from like compounds, by learned potentials and a fit to DFT's volumes", "space_group": "Pmmn", "origin_choice": 2, "cell": {"a": 5.561, "b": 6.907, "c": 7.652}, "sites": [["Na", "4e", 0.25, 0.0178, 0.1033], ["Ra", "2a", 0.25, 0.25, 0.5608], ["Sn", "2b", 0.25, 0.75, 0.7568]]}}, "values": {"formation_energy_eV_per_atom": -0.383, "energy_above_hull_meV_per_atom": 0, "cohesive_energy_eV_per_atom": 2.1, "band_gap_eV": 0.0, "states_at_fermi_level_per_eV_per_atom": 0.03, "unenhanced_sommerfeld_coefficient_mJ_per_K2_per_mol_of_atoms": 0.06, "density_g_per_cm3": 4.3, "volume_Å3_per_atom": 37.76, "magnetic_order": "none", "formation_energy_with_spin_orbit_eV_per_atom": -0.387, "band_gap_with_spin_orbit_eV": 0.0, "states_at_fermi_level_with_spin_orbit_per_eV_per_atom": 0.03, "dimensions_of_bonding": 3, "is_polar": false, "nearest_neighbours_Å": {"Na–Na": 3.19, "Na–Sn": 3.27, "Ra–Sn": 3.74}, "neighbours": {"Na": "4 Na (3 at 3.19 and 1 at 3.85 Å), 3 Sn (1 at 3.27 and 2 at 3.39 Å) and 4 Ra (1 at 3.94, 2 at 4.25 and 1 at 4.41 Å)", "Ra": "4 Sn (2 at 3.74 and 2 at 3.81 Å), 8 Na (2 at 3.94, 4 at 4.25 and 2 at 4.41 Å) and 4 Ra at 4.60 Å", "Sn": "6 Na (2 at 3.27 and 4 at 3.39 Å) and 4 Ra (2 at 3.74 and 2 at 3.81 Å)"}, "lowest_mixture_of_other_formulas": [{"formula": "Na15Sn4", "space_group": "I-43d", "share_of_atoms": 0.594, "formation_energy_eV_per_atom": -0.212, "structure_is_from": "the Materials Project"}, {"formula": "Ra2Sn", "space_group": "Pnma", "share_of_atoms": 0.375, "formation_energy_eV_per_atom": -0.626, "structure_is_by_analogy": true}, {"formula": "Na", "share_of_atoms": 0.031}], "energy_above_that_mixture_meV_per_atom": -22}, "notes_on_the_results": {"notes": ["The states at the Fermi level are averaged over about 0.1 eV. Its bands overlap so little that this average may be what gives it most of them, so they and the Sommerfeld coefficient are only rough.", "Another structure of this formula, one built by analogy with a form of Na₂BaSn, in space group Fm-3m, lies 57 meV per atom above the crystal.", "The relaxed crystal is itself among the listed phases, one built by analogy with a form of Na₂BaSn.", "No moments survive from a start with parallel spins.", "It has no gap, as the valence and conduction bands overlap, by at least 0.14 eV.", "With spin–orbit coupling it has no gap, as the valence and conduction bands overlap by at least 0.10 eV. Without it there is none, as they overlap by at least 0.14 eV. The two overlaps come from different k-points, so a change in them needn't all be the coupling's.", "Its bands, in r²SCAN, touch or overlap only slightly, and that functional can close a real gap."]}, "run_times": {"relaxation_and_ground_state": ["The learned potential PET-MAD, first guess at the structure, which DFT may not use (8 atoms): 14 s on 4 vCPUs (AMD EPYC).", "r²SCAN single point, 3 runs (8 atoms): from 19 s (120 k-points, light settings) to 57 s (120 k-points, spin-polarised, light settings) on 4 vCPUs (Intel Xeon), summing to 2.2 min.", "r²SCAN relaxation, 2 runs (8 atoms): 41 s (120 k-points, 8 steps) and 63 s (300 k-points, 6 steps) on 16 vCPUs (Intel Xeon).", "r²SCAN single point with band energies, 2 runs (8 atoms, 160 k-points): 21 s (bands at 148 k-points) and 52 s (bands at 450 k-points) on 16 vCPUs (Intel Xeon).", "r²SCAN single point with band energies (8 atoms, 160 k-points, bands at 15 k-points): 40 s on 4 vCPUs (Intel Xeon).", "r²SCAN single point with density of states (8 atoms, 64 k-points, 512-point k-mesh for the density of states): 63 s on 4 vCPUs (Intel Xeon).", "r²SCAN+SOC single point with density of states (8 atoms, 64 k-points, 512-point k-mesh for the density of states): 2.1 min on 16 vCPUs (Intel Xeon).", "r²SCAN+SOC single point with band energies (8 atoms, 64 k-points, bands at 14 k-points): 51 s on 16 vCPUs (Intel Xeon).", "Together these used 1.9 vCPU-hours."]}}